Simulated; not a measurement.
{"molecule": "GaMe2(NHtBu)", "what": "The cross section and rate for the ionisation of (tert-butylamido)dimethylgallium by electrons, with its polarisability, in the gas", "formula": "C6H16GaN", "ligands": {"Me": "methyl", "NHtBu": "tert-butylamido"}, "about": "Each species is calculated as one molecule in vacuum, in its lowest form found. Molecules are chosen to fill series, and some have never been made.", "series": ["The ions of MMe2(NHtBu), in the gas", "The ions of Ga(NHtBu)X2, in the gas", "The ions of GaMe2X, in the gas"], "method": {"structure": "The lowest form found of the neutral, a singlet, from starts that the learned potential OrbMol-v2 proposed. It was relaxed in ωB97X-D3(BJ), in PySCF.", "cross_section": "The binary-encounter-Bethe (BEB) model of Kim and Rudd (Phys. Rev. A 50, 3954), a formula with no fitted constant, on the binding and kinetic energies of Hartree–Fock orbitals from PySCF 2.15.1. Those are in def2-TZVP. The level with the largest share (99%) of the orbital that ωB97X-D3(BJ)'s ion lacks is moved to ωB97M-V's vertical ionisation energy, as is any that lies above that, and the others keep Hartree–Fock's energies, which are often too deep. The rates depend strongly on those levels, so they're rougher than the peak. It's the total over all the ions that a collision gives, but leaves out excitation followed by autoionisation. Orbitals of like energies are listed together. Atoms beyond Ne have that basis uncontracted, and SBKJC core potentials, after Huo and Kim (Chem. Phys. Lett. 319, 576). Ionisation from those cores is left out.", "on_G₀W₀'s_levels": "The same sum, on ωB97X-D3(BJ)'s orbitals in that basis, with their binding energies from PySCF's G₀W₀ (density-fitted, by analytic continuation), and with no level moved. Each estimates a band of the photoelectron spectrum, without spin–orbit coupling, though beyond about 20 eV a real band often breaks up into satellites. Levels that DFT puts deeper than 40 eV only keep DFT's energies, and are marked so. A level's make-up is Löwdin's, in the free atoms' orbitals.", "dipole_and_polarisability": "ωB97M-V without its VV10 term, in PySCF, with all electrons in x2c-TZVPPall and diffuse functions. The polarisability is the electronic part alone, from the dipole in small static fields."}, "checks_against_measurements": ["On 13 measured peak cross sections of main-group molecules (etchants, CO2 and halides of Si, Ga, Ge and Sn), BEB on Hartree–Fock's levels is off by a mean of 1.54 Å² (20.6%), and it misses the limits that were set beforehand (20% in values, 50% in their differences, and 85% of those with the right sign). Its mean signed error is -9.8%, and its largest is 3.71 Å². Its differences between related molecules are 38% off, and 10 of the 11 that are clearly not zero have the right sign. On those 13, BEB on G₀W₀'s levels is off by 22.7%, and misses the limits too. On 7 more (alcohols, oxides of nitrogen and C2H2), which are too few to judge, the two are off by 12.5% and 20.6%, or 16.1% and 19.5% with a rough value for SiMe4.", "The rates, and the cross sections away from the peak, aren't checked.", "On 240 measured photoelectron bands up to 20 eV, of 50 small closed-shell molecules with no metal (matched in order), G₀W₀ is off by a mean of 0.24 eV (1.6%) and at most 1.0 eV, which passes the limit of 3% that was set beforehand. On 58 measured first bands of closed shells, many with heavy atoms, G₀W₀ is off by a mean of 0.15 eV (1.3%) and at most 0.5 eV, which passes the limit of 3% that was set beforehand. Radicals' aren't checked.", "On 16 measured polarisabilities (of hydrides, halides, three metallocenes and OsO4), ωB97M-V is off by a mean of 0.31 Å³ (3.6%), which passes the limit of 6% that was set beforehand, as do its trends. It had no case like this one, so this counts as unchecked."], "vertical_ionisation_energy_eV": {"ωB97M-V": 8.26, "PBE0-D3(BJ)": 8.08, "r²SCAN-D4": 8.04, "B2GP-PLYP-D3(BJ)": 8.27}, "Hartree–Fock_orbitals_[binding_eV,kinetic_eV,electrons]": [[9.5, 42.8, 2, "moved to the ionisation energy"], [10.4, 35.1, 2], [11.5, 42.2, 2], [12.7, 34.0, 4], [13.7, 28.4, 2], [13.8, 33.7, 2], [14.3, 27.6, 4], [14.6, 26.1, 6], [14.8, 25.8, 2], [15.4, 27.3, 2], [16.3, 26.4, 2], [16.7, 30.0, 2], [17.2, 30.3, 2], [20.2, 38.3, 2], [24.7, 37.8, 4], [25.2, 34.6, 4], [27.3, 53.8, 2], [30.7, 246.6, 2], [31.1, 346.3, 8], [32.1, 137.7, 2], [122.2, 166.7, 6], [178.2, 88.6, 2], [305.1, 435.9, 12], [422.2, 601.9, 2]], "BEB_cross_section_Å²": {"10 eV": 0.304, "12 eV": 0.869, "15 eV": 2.52, "20 eV": 7.38, "30 eV": 14.4, "50 eV": 20.4, "70 eV": 21.7, "100 eV": 21.3, "200 eV": 17.0, "500 eV": 10.2, "1000 eV": 6.26}, "its_peak": {"eV": 76, "Å²": 21.8}, "BEB_rate_coefficient_for_Maxwellian_electrons_m³_per_s": {"kT = 2 eV": {"value": 5.4e-16, "with_the_methods'_highest_and_lowest_ionisation_energies": [5.4e-16, 5.9e-16]}, "kT = 3 eV": {"value": 4.1e-15, "with_the_methods'_highest_and_lowest_ionisation_energies": [4.1e-15, 4.3e-15]}, "kT = 5 eV": {"value": 2.7e-14, "with_the_methods'_highest_and_lowest_ionisation_energies": [2.7e-14, 2.7e-14]}, "kT = 10 eV": {"value": 1.4e-13, "with_the_methods'_highest_and_lowest_ionisation_energies": [1.4e-13, 1.5e-13]}}, "on_G₀W₀'s_levels": {"G₀W₀_levels_[binding_eV,kinetic_eV,electrons,make-up]": [[8.5, 44.4, 2, "74% N 2p"], [9.8, 37.8, 2, "73% C 2p"], [10.7, 45.9, 2, "47% C 2p, 27% N 2p"], [11.9, 35.0, 4, "66% C 2p, 24% H 1s"], [13.0, 29.1, 2, "57% C 2p, 42% H 1s"], [13.0, 34.3, 2, "47% C 2p, 33% H 1s"], [13.3, 30.3, 2, "57% C 2p, 30% H 1s"], [13.7, 27.0, 8, "58% C 2p, 37% H 1s"], [14.0, 26.1, 2, "59% C 2p, 33% H 1s"], [14.4, 27.9, 2, "54% C 2p, 26% H 1s"], [15.1, 26.9, 2, "66% C 2p, 26% H 1s"], [15.5, 31.6, 2, "50% C 2p"], [15.9, 31.4, 2, "45% C 2p, 24% N 2p"], [18.2, 40.5, 2, "26% H 1s, 25% C 2p"], [21.7, 50.1, 4, "48% C 2s, 36% H 1s"], [22.2, 36.7, 4, "47% C 2s, 33% H 1s"], [23.6, 133.2, 2, "27% Ga 3d, 20% C 2s"], [25.2, 339.0, 8, "96% Ga 3d"], [25.3, 259.4, 2, "71% Ga 3d"], [27.1, 52.2, 2, "33% C 2s, 33% N 2s"], [104.4, 165.6, 6, "100% Ga 3p", "DFT's"], [155.2, 87.9, 2, "99% Ga 3s", "DFT's"], [279.2, 435.5, 12, "99% C 1s", "DFT's"], [391.2, 601.4, 2, "100% N 1s", "DFT's"]], "BEB_cross_section_Å²": {"10 eV": 0.254, "12 eV": 0.961, "15 eV": 3.33, "20 eV": 8.87, "30 eV": 16.6, "50 eV": 22.8, "70 eV": 24.1, "100 eV": 23.4, "200 eV": 18.7, "500 eV": 11.2, "1000 eV": 6.87}, "its_peak": {"eV": 74, "Å²": 24.1}, "BEB_rate_coefficient_for_Maxwellian_electrons_m³_per_s": {"kT = 2 eV": 6.1e-16, "kT = 3 eV": 4.9e-15, "kT = 5 eV": 3.2e-14, "kT = 10 eV": 1.7e-13}, "agreement": "Its first level, at 8.53 eV, is 3% above ωB97M-V's vertical ionisation energy. Its peak is 11% above that on Hartree–Fock's levels, and its rate at kT = 3 eV is 19% above theirs."}, "in_ωB97M-V": {"dipole_moment_D": 0.25, "mean_polarisability_Å³": 17.0}, "atoms_in_ωB97X-D3(BJ)_Å": "Ga 0.000 0.000 0.000; C -0.693 -1.819 0.277; H -0.278 -2.254 1.199; H -0.439 -2.484 -0.563; H -1.791 -1.814 0.367; C 1.175 0.910 1.292; H 0.683 0.987 2.275; H 1.452 1.924 0.967; H 2.103 0.335 1.444; C -1.707 -0.598 -2.727; C -1.179 0.836 -2.678; C -0.302 1.099 -3.913; C -2.363 1.818 -2.674; N -0.379 1.024 -1.467; H -2.305 -0.758 -3.638; H -2.348 -0.813 -1.858; H -0.877 -1.321 -2.731; H 0.546 0.395 -3.937; H -0.877 0.988 -4.847; H 0.107 2.123 -3.888; H -2.973 1.720 -3.587; H -2.002 2.858 -2.617; H -3.007 1.635 -1.800; H 0.034 1.947 -1.446", "run_times": ["ωB97X-D3(BJ) relaxations of a neutral species, with its vibrations, and its single points in four functionals and with spin–orbit coupling, and its ions at that structure, its Hartree–Fock orbitals and its dipole in small fields, in PySCF (24 atoms): 1,023 s on 8 vCPUs (AMD EPYC).", "ωB97X-D3(BJ) single points of a neutral and its cation, with the neutral's Hartree–Fock orbitals and G0W0 levels, in PySCF (24 atoms): 296 s on 8 vCPUs (AMD EPYC)."]}